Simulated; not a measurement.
{"material": "amorphous SiO₂/largely crystalline HfO₂ with an oxide layer of 75% Mo and 25% Dy", "family": "dipole layers between amorphous silica and largely crystalline hafnia", "design": {"dopant": "Mo", "codopant": "Dy", "share": 25}, "added_cations_1e14_per_cm2": {"Dy": 1.81, "Mo": 5.44}, "method": "Learned potentials made this structure. NEP89 quenched the two films, and PET-MAD relaxed them, and then, with every mass set to 25 u, melted the middle of the stack at 5000 K, held it at 3200 K for 4.5 ps, cooled it to 1400 K in 9 ps and then to 100 K, and relaxed it. r²SCAN in our DFT code at 500 eV (PAW, Γ point, dipole correction) then relaxed it for up to 12 steps, towards 0.12 eV/Å. Atoms tagged 0 stayed where the potentials put them, and those tagged 2 moved as one body. The undoped stacks' and crystalline oxides' values were calculated beforehand in our DFT code, with the same PAW files. A threshold shift is the vacuum step of a blank, which is the same stack with a layer of HfO₂, less this stack's. The learned potential is poor for open 4f shells, so it melted Y in place of Dy, and only the DFT relaxation tells the two apart. There Dy is trivalent, with its 4f electrons held in the core, so their levels are left out of the gap.", "check_against_measurements": "This method missed its check: for six elements, differences between mean shifts were 0.32 V off, where 0.25 was allowed and predicting no change gives 0.44. That supports a large change's direction, and not its size. The other quantities are unchecked. Measured with Dy alone, in other stacks: about −0.25 V from a 1 nm cap, of which an unknown share reached the interface (Van Elshocht et al., Journal of Vacuum Science and Technology B 27, 209, 2009). No measured shift was compared for Mo.", "limits": "There is no silicon channel, gate metal or fixed charge, and the layer was put at the interface by hand. The potentials have no explicit long-range electrostatics. PET-MAD's energies favour large dipoles more than r²SCAN's do, so it probably exaggerates differences between layers. The slab's free faces can set its gap. The melt's height is fixed by an assumed volume for each oxide, which the added thickness mostly repeats.", "note": "This is one small glass. Its step scatters from glass to glass by 0.6 to 1.2 V, depending on the layer, so only the mean of many is a prediction. A state's shares are as our DFT code divides it among the atoms, and another division would give other shares.", "caution": "Some of these results are doubtful; see the notes after them.", "zero_of_the_shifts": "The blank only adds HfO₂ to HfO₂, which should shift nothing, yet its vacuum step lies 0.26 ± 0.05 V from that of the stack with no layer, for an unknown cause. So the zero of these shifts is unsure by about that much, and those from the blank were mostly more negative than the measured ones. This layer's mean shift is negative from the blank and positive from the stack with no layer, so the calculation doesn't show which way it moves a threshold.", "threshold_shift_of_all_cells_V": {"mean": -0.153, "standard_error": 0.077, "cells": 123, "mean_from_the_stack_with_no_layer": 0.105}, "r2SCAN": {"vacuum_step_hafnia_less_silica_eV": -1.487, "slab_gap_eV": 2.847, "highest_filled_state_shares": {"O": 0.95, "Si": 0.0, "Hf": 0.05, "Dy": 0.0, "Mo": 0.0}, "lowest_empty_state_shares": {"O": 0.41, "Si": 0.01, "Hf": 0.02, "Dy": 0.0, "Mo": 0.56}, "threshold_shift_V": -0.516, "largest_force_left_eV_per_angstrom": 0.049, "dopants": {"Dy": {"effective_coordination_number": 5.7, "oxygen_bond_angstrom": 2.294, "share_of_its_oxygens_on_Si": 0.4, "share_of_its_oxygens_on_Hf": 0.5}, "Mo": {"effective_coordination_number": 4.07, "oxygen_bond_angstrom": 1.799, "share_of_its_oxygens_on_Si": 0.31, "share_of_its_oxygens_on_Hf": 0.46}}, "Si_O_Si_bridges": 42, "oxygens_on_one_Si": 12, "O_O_bonds": 0}, "structure_from_the_learned_potentials": {"cell_angstrom": [10.5, 10.5, 31.0], "elements": "O O Si O Si Si Si O O O O Si O O O O O O O Si O Si O Si O Si Si O O Si O Si O O O O O Si O O Si O Si Si O O Si O O O O Si Si O O O Si O Si O O O O O O O O Si O Si Si O Hf O O Hf O Hf O O Hf O Hf O O O O O Hf Hf O O Hf O O O O Hf O O Hf O O O O O O O Hf Hf O O O O Hf O Hf O Hf Hf O O Hf Hf Hf O O Hf O O Hf O Hf O O O O Hf O Hf O O O O Dy Mo Dy O O O O O O O O Mo O O O Mo O O O Mo O O Mo O O O Mo O O", "tags": "01110001101101101001010101101101101111000100010111111011000110001001110122111111122221211221121121211211112212212122222112221121222221112211212111111111111111111111111111111", "positions_angstrom": [[1.367, 3.552, 9.219], [10.243, 3.252, 11.187], [6.828, 4.991, 9.749], [4.422, 4.796, 12.595], [2.68, 0.043, 7.424], [1.785, 3.06, 7.723], [7.221, 2.867, 6.108], [3.05, 8.167, 13.548], [7.628, 8.227, 11.362], [1.906, 1.447, 7.656], [6.517, 0.209, 11.427], [4.022, 8.759, 12.402], [5.672, 4.278, 8.811], [3.598, 8.767, 19.839], [6.787, 6.08, 13.19], [3.459, 10.0, 8.77], [3.555, 5.414, 14.941], [0.466, 3.497, 6.798], [2.461, 7.602, 8.75], [2.633, 8.837, 14.984], [6.526, 1.433, 5.707], [2.308, 4.472, 14.525], [8.234, 2.994, 7.46], [7.63, 9.769, 10.748], [9.153, 5.465, 6.73], [6.558, 7.093, 11.916], [8.506, 9.602, 15.921], [6.089, 9.77, 6.941], [0.995, 1.098, 10.602], [5.533, 0.831, 12.546], [8.081, 5.749, 9.048], [0.169, 10.205, 10.812], [9.014, 9.281, 14.394], [5.876, 3.805, 6.321], [1.038, 9.044, 14.826], [10.16, 7.28, 13.28], [6.138, 6.146, 10.67], [1.162, 2.727, 10.617], [10.291, 7.312, 8.043], [7.688, 7.738, 7.518], [4.943, 3.433, 7.631], [1.751, 6.67, 18.585], [8.811, 6.591, 7.851], [9.366, 3.856, 6.578], [3.839, 0.305, 6.276], [3.568, 8.439, 10.894], [5.399, 0.698, 6.673], [2.888, 3.13, 13.833], [8.095, 2.441, 12.588], [2.539, 3.138, 11.35], [9.138, 4.919, 12.725], [10.068, 5.75, 13.744], [8.793, 3.662, 11.754], [5.242, 8.067, 8.73], [7.621, 3.937, 10.687], [3.543, 10.082, 15.338], [3.756, 8.474, 9.302], [8.5, 3.417, 5.188], [6.584, 8.789, 8.108], [4.899, 2.257, 12.155], [1.091, 5.184, 13.73], [1.533, 9.385, 7.127], [3.312, 3.668, 7.421], [7.314, 9.8, 9.157], [5.416, 8.003, 12.591], [0.505, 9.265, 9.52], [5.182, 1.82, 7.863], [10.42, 8.831, 13.668], [6.493, 1.229, 20.286], [3.728, 3.339, 12.432], [1.046, 8.33, 8.306], [0.44, 9.544, 12.29], [8.426, 9.682, 24.277], [4.928, 0.617, 25.805], [5.386, 4.362, 22.059], [0.056, 10.379, 18.516], [1.383, 8.944, 22.032], [4.697, 5.547, 20.603], [8.37, 9.402, 22.148], [4.946, 6.945, 21.979], [10.242, 2.649, 21.67], [10.174, 5.549, 23.996], [1.422, 4.43, 24.281], [3.176, 0.294, 23.993], [3.175, 5.541, 23.987], [3.516, 1.045, 20.102], [10.176, 0.299, 23.985], [7.907, 0.67, 15.876], [1.294, 5.109, 20.311], [6.676, 7.017, 25.378], [1.424, 0.616, 25.806], [4.936, 9.451, 22.035], [7.082, 2.215, 18.452], [1.422, 3.058, 25.756], [1.783, 9.316, 18.253], [10.328, 6.46, 20.51], [4.921, 3.059, 25.76], [8.446, 5.357, 20.484], [3.174, 3.015, 23.799], [6.741, 9.15, 19.926], [6.687, 2.795, 21.74], [8.423, 5.869, 25.812], [10.294, 1.044, 20.348], [1.66, 1.692, 22.024], [2.794, 6.334, 20.997], [8.322, 5.985, 17.986], [10.175, 8.272, 23.799], [6.675, 8.27, 23.795], [6.628, 8.01, 21.655], [10.176, 7.019, 25.384], [4.926, 5.868, 25.801], [3.363, 3.746, 20.661], [10.176, 3.023, 23.798], [8.362, 4.196, 22.133], [3.176, 7.014, 25.374], [3.176, 8.267, 23.791], [10.177, 1.766, 25.379], [6.677, 0.298, 23.988], [6.676, 1.764, 25.383], [5.043, 10.223, 19.462], [8.422, 1.666, 21.961], [8.427, 0.616, 25.805], [1.425, 9.681, 24.277], [3.176, 1.764, 25.384], [10.032, 8.132, 21.626], [3.49, 2.405, 17.04], [8.425, 8.311, 25.751], [3.267, 8.21, 21.729], [4.925, 8.309, 25.749], [8.428, 3.058, 25.753], [4.925, 4.426, 24.281], [6.676, 5.545, 23.99], [8.426, 4.433, 24.283], [0.897, 1.459, 17.522], [9.665, 9.13, 19.916], [6.576, 6.39, 20.08], [1.428, 8.309, 25.75], [4.927, 9.68, 24.277], [4.842, 9.041, 17.756], [8.36, 0.207, 20.555], [1.428, 5.868, 25.807], [5.605, 1.028, 17.901], [6.67, 3.019, 23.802], [8.326, 6.896, 21.852], [5.526, 10.425, 15.989], [2.908, 7.863, 18.113], [6.298, 7.299, 17.817], [4.328, 6.541, 18.625], [1.132, 4.266, 22.104], [4.25, 10.335, 12.633], [9.07, 10.476, 10.879], [7.2, 3.721, 17.097], [9.928, 3.871, 17.417], [5.918, 6.211, 15.812], [2.842, 7.768, 16.272], [3.295, 2.152, 21.497], [6.354, 0.886, 13.962], [9.927, 1.245, 14.111], [4.855, 1.778, 22.251], [8.348, 1.785, 14.313], [7.066, 3.72, 19.886], [9.396, 5.717, 15.268], [7.15, 8.805, 16.316], [1.901, 2.908, 17.289], [1.497, 3.946, 15.848], [8.592, 3.295, 15.116], [5.409, 5.332, 14.313], [9.997, 3.948, 20.118], [5.919, 3.77, 14.642], [1.892, 3.97, 18.693], [8.675, 4.742, 16.717], [9.667, 9.482, 17.008], [8.542, 0.937, 18.584]]}, "structure_after_r2SCAN": {"cell_angstrom": [10.5, 10.5, 31.0], "elements": "O O Si O Si Si Si O O O O Si O O O O O O O Si O Si O Si O Si Si O O Si O Si O O O O O Si O O Si O Si Si O O Si O O O O Si Si O O O Si O Si O O O O O O O O Si O Si Si O Hf O O Hf O Hf O O Hf O Hf O O O O O Hf Hf O O Hf O O O O Hf O O Hf O O O O O O O Hf Hf O O O O Hf O Hf O Hf Hf O O Hf Hf Hf O O Hf O O Hf O Hf O O O O Hf O Hf O O O O Dy Mo Dy O O O O O O O O Mo O O O Mo O O O Mo O O Mo O O O Mo O O", "tags": "01110001101101101001010101101101101111000100010111111011000110001001110122111111122221211221121121211211112212212122222112221121222221112211212111111111111111111111111111111", "positions_angstrom": [[1.367, 3.552, 9.219], [10.241, 3.201, 11.171], [6.829, 4.992, 9.745], [4.509, 4.738, 12.575], [2.68, 0.043, 7.424], [1.785, 3.06, 7.723], [7.221, 2.867, 6.108], [3.104, 8.119, 13.536], [7.679, 8.208, 11.335], [1.906, 1.447, 7.656], [6.555, 0.165, 11.437], [4.062, 8.736, 12.398], [5.672, 4.278, 8.811], [3.714, 8.651, 19.778], [6.856, 6.071, 13.149], [3.459, 10.0, 8.77], [3.68, 5.332, 14.927], [0.466, 3.497, 6.798], [2.461, 7.602, 8.75], [2.692, 8.788, 14.974], [6.526, 1.433, 5.707], [2.425, 4.401, 14.51], [8.234, 2.994, 7.46], [7.671, 9.754, 10.736], [9.153, 5.465, 6.73], [6.598, 7.09, 11.89], [8.588, 9.522, 15.876], [6.089, 9.77, 6.941], [1.043, 1.083, 10.613], [5.568, 0.805, 12.535], [8.081, 5.749, 9.048], [0.198, 10.2, 10.814], [9.077, 9.154, 14.357], [5.876, 3.805, 6.321], [1.104, 9.026, 14.799], [10.314, 7.204, 13.261], [6.136, 6.154, 10.651], [1.181, 2.715, 10.617], [10.291, 7.312, 8.043], [7.688, 7.738, 7.518], [4.943, 3.433, 7.631], [1.874, 6.538, 18.509], [8.811, 6.591, 7.851], [9.366, 3.856, 6.578], [3.839, 0.305, 6.276], [3.592, 8.436, 10.894], [5.399, 0.698, 6.673], [3.002, 3.055, 13.82], [8.067, 2.47, 12.584], [2.556, 3.147, 11.349], [9.216, 4.887, 12.73], [10.194, 5.681, 13.736], [8.812, 3.66, 11.748], [5.242, 8.067, 8.73], [7.64, 3.961, 10.688], [3.6, 10.025, 15.345], [3.756, 8.474, 9.302], [8.5, 3.417, 5.188], [6.584, 8.789, 8.108], [4.937, 2.211, 12.076], [1.209, 5.092, 13.696], [1.533, 9.385, 7.127], [3.312, 3.668, 7.421], [7.314, 9.8, 9.157], [5.466, 7.995, 12.582], [0.505, 9.265, 9.52], [5.182, 1.82, 7.863], [10.501, 8.766, 13.639], [6.611, 1.108, 20.238], [3.785, 3.299, 12.396], [1.046, 8.33, 8.306], [0.487, 9.491, 12.26], [8.557, 9.567, 24.208], [5.059, 0.503, 25.735], [5.533, 4.26, 21.991], [0.179, 10.283, 18.453], [1.512, 8.827, 21.97], [4.831, 5.443, 20.545], [8.496, 9.289, 22.08], [5.073, 6.837, 21.919], [10.37, 2.544, 21.605], [10.304, 5.435, 23.926], [1.552, 4.316, 24.212], [3.307, 0.179, 23.924], [3.305, 5.426, 23.917], [3.646, 0.941, 20.069], [10.307, 0.184, 23.916], [7.992, 0.592, 15.814], [1.424, 5.001, 20.243], [6.807, 6.902, 25.308], [1.555, 0.501, 25.736], [5.066, 9.34, 21.954], [7.197, 2.098, 18.394], [1.552, 2.943, 25.686], [1.888, 9.191, 18.223], [10.469, 6.358, 20.453], [5.052, 2.945, 25.69], [8.58, 5.252, 20.413], [3.304, 2.901, 23.73], [6.866, 9.029, 19.848], [6.814, 2.682, 21.675], [8.554, 5.755, 25.742], [10.422, 0.946, 20.282], [1.778, 1.583, 21.983], [2.918, 6.224, 20.934], [8.456, 5.86, 17.97], [10.305, 8.158, 23.729], [6.806, 8.156, 23.725], [6.759, 7.89, 21.584], [10.306, 6.905, 25.314], [5.056, 5.753, 25.731], [3.503, 3.634, 20.638], [10.307, 2.908, 23.728], [8.499, 4.085, 22.063], [3.307, 6.9, 25.305], [3.306, 8.152, 23.721], [10.307, 1.651, 25.31], [6.808, 0.184, 23.918], [6.807, 1.649, 25.314], [5.159, 10.108, 19.426], [8.553, 1.557, 21.901], [8.557, 0.501, 25.736], [1.556, 9.566, 24.207], [3.306, 1.65, 25.314], [10.162, 8.026, 21.552], [3.674, 2.345, 16.94], [8.555, 8.197, 25.682], [3.39, 8.09, 21.664], [5.055, 8.194, 25.679], [8.558, 2.943, 25.684], [5.055, 4.312, 24.211], [6.807, 5.431, 23.92], [8.556, 4.318, 24.214], [1.09, 1.333, 17.458], [9.795, 9.033, 19.853], [6.7, 6.277, 20.022], [1.558, 8.195, 25.68], [5.057, 9.566, 24.208], [4.936, 8.924, 17.697], [8.487, 0.105, 20.497], [1.558, 5.754, 25.738], [5.711, 0.908, 17.868], [6.801, 2.904, 23.733], [8.459, 6.788, 21.779], [5.594, 10.331, 15.972], [3.022, 7.749, 18.061], [6.422, 7.203, 17.78], [4.453, 6.44, 18.57], [1.262, 4.169, 22.039], [4.287, 10.309, 12.649], [9.101, 10.472, 10.883], [7.362, 3.587, 17.04], [10.09, 3.773, 17.408], [6.039, 6.114, 15.793], [2.909, 7.684, 16.218], [3.421, 2.046, 21.468], [6.389, 0.871, 13.949], [9.89, 1.092, 13.927], [4.985, 1.673, 22.218], [8.381, 1.742, 14.263], [7.205, 3.602, 19.822], [9.554, 5.64, 15.269], [7.236, 8.731, 16.288], [2.077, 2.798, 17.235], [1.628, 3.877, 15.84], [8.818, 3.205, 15.086], [5.52, 5.265, 14.279], [10.134, 3.842, 20.052], [6.085, 3.713, 14.57], [2.068, 3.824, 18.663], [8.833, 4.626, 16.692], [9.766, 9.415, 16.947], [8.663, 0.84, 18.525]]}, "notes_on_the_results": {"known_limit": "Where our DFT code holds a lanthanide's 4f shell in the core, it uses pslibrary's PAW files with an added f projector. That projector was set by agreement with VASP, so a repeat in VASP isn't wholly independent. "}, "run_times": ["melt and quench of 2 cells with the learned potential PET-MAD, 64 runs (173 atoms): 3,286 to 8,444 s each on 4 vCPUs (AMD EPYC, Intel Xeon).", "r²SCAN relaxation in our DFT code, 126 runs (173 atoms): 131 to 970 s each on 16 vCPUs (AMD EPYC, Intel Xeon).", "HSE06 single point in our DFT code, 4 runs (173 atoms): 811 to 1,374 s each on 16 vCPUs (AMD EPYC, Intel Xeon)."]}